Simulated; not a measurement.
{"material": "amorphous SiO₂/largely crystalline HfO₂ with an oxide layer of 75% Be and 25% Sr", "family": "dipole layers between amorphous silica and largely crystalline hafnia", "design": {"dopant": "Be", "codopant": "Sr", "share": 25}, "added_cations_1e14_per_cm2": {"Be": 5.44, "Sr": 1.81}, "method": "Learned potentials made this structure. NEP89 quenched the two films, and PET-MAD relaxed them, and then, with every mass set to 25 u, melted the middle of the stack at 5000 K, held it at 3200 K for 4.5 ps, cooled it to 1400 K in 9 ps and then to 100 K, and relaxed it. r²SCAN at 500 eV (PAW, Γ point, dipole correction) then relaxed it for up to 12 steps, towards 0.12 eV/Å. Atoms tagged 0 stayed where the potentials put them, and those tagged 2 moved as one body. The undoped stacks' and crystalline oxides' values were calculated beforehand in the DFT code, with the same PAW files. A threshold shift is the vacuum step of a blank, which is the same stack with a layer of HfO₂, less this stack's.", "check_against_measurements": "This method missed its check: for six elements, differences between mean shifts were 0.32 V off, where 0.25 was allowed and predicting no change gives 0.44. That supports a large change's direction, and not its size. The other quantities are unchecked. No measured shift was compared for Be. Measured with Sr alone, in other stacks: the most negative of five caps of unknown dose (Kirsch et al., Applied Physics Letters, 2008), whose shifts were 0.25 to 0.6 V in size (Sivasubramani et al., VLSI Symposium 2007).", "limits": "There is no silicon channel, gate metal or fixed charge, and the layer was put at the interface by hand. The potentials have no explicit long-range electrostatics. PET-MAD's energies favour large dipoles more than r²SCAN's do, so it probably exaggerates differences between layers. The slab's free faces can set its gap. The melt's height is fixed by an assumed volume for each oxide, which the added thickness mostly repeats.", "note": "This is one small glass. Its step scatters from glass to glass by 0.6 to 1.2 V, depending on the layer, so only the mean of many is a prediction. A state's shares are as the DFT code divides it among the atoms, and another division would give other shares.", "zero_of_the_shifts": "The blank only adds HfO₂ to HfO₂, which should shift nothing, yet its vacuum step lies 0.26 ± 0.05 V from that of the stack with no layer, for an unknown cause. So the zero of these shifts is unsure by about that much, and those from the blank were mostly more negative than the measured ones.", "threshold_shift_of_all_cells_V": {"mean": -0.321, "standard_error": 0.072, "cells": 128, "mean_from_the_stack_with_no_layer": -0.056}, "r2SCAN": {"vacuum_step_hafnia_less_silica_eV": -2.016, "slab_gap_eV": 3.713, "highest_filled_state_shares": {"Si": 0.02, "O": 0.94, "Hf": 0.0, "Sr": 0.0, "Be": 0.03}, "lowest_empty_state_shares": {"Si": 0.0, "O": 0.4, "Hf": 0.6, "Sr": 0.0, "Be": 0.0}, "threshold_shift_V": 1.054, "largest_force_left_eV_per_angstrom": 0.079, "dopants": {"Be": {"effective_coordination_number": 3.08, "oxygen_bond_angstrom": 1.571, "share_of_its_oxygens_on_Si": 0.5, "share_of_its_oxygens_on_Hf": 0.5}, "Sr": {"effective_coordination_number": 5.67, "oxygen_bond_angstrom": 2.614, "share_of_its_oxygens_on_Si": 0.58, "share_of_its_oxygens_on_Hf": 0.58}}, "Si_O_Si_bridges": 42, "oxygens_on_one_Si": 12, "O_O_bonds": 0}, "structure_from_the_learned_potentials": {"cell_angstrom": [10.5, 10.5, 28.0], "elements": "Si O Si O O Si Si O Si O O O O Si O Si O O O O Si O Si O O Si Si Si O O O O Si O O Si O O O Si O O O Si O Si O O O O O O O Si Si O O O O O O O Si Si Si O Si O O Si O O Hf Hf Hf Hf Hf O O O Hf Hf O Hf Hf O O O O O O Hf O O O O O O Hf Hf O Hf O O O O O O Hf O O O Hf O Hf O Hf Hf O O O O O Hf O Hf O O O O O Hf Hf O Hf Hf O O O O O O O O Sr Be O Be Sr O Be O Be O Be O O O O Be", "tags": "1111001010010000000001011110000101010010101000101011001100011111111100112221222221112211211212121111121211121212221211212212121212211221211121221111111111111111", "positions_angstrom": [[7.03, 4.773, 9.141], [4.937, 10.108, 14.038], [2.361, 1.848, 10.693], [9.159, 9.637, 12.354], [0.617, 8.298, 5.804], [5.634, 7.336, 8.484], [9.154, 1.586, 14.599], [6.863, 6.361, 8.934], [9.782, 8.41, 11.513], [8.092, 10.269, 7.88], [0.619, 5.64, 5.94], [4.944, 8.055, 9.714], [3.835, 1.949, 5.314], [0.667, 4.243, 6.77], [4.625, 6.351, 7.658], [8.202, 0.136, 6.286], [4.425, 3.103, 7.555], [7.179, 9.641, 5.474], [0.771, 4.534, 8.368], [8.822, 2.155, 8.514], [4.677, 1.736, 8.393], [5.618, 4.131, 9.669], [8.435, 2.931, 7.147], [2.64, 9.171, 9.708], [8.794, 3.047, 15.29], [4.377, 4.775, 10.504], [5.734, 9.781, 12.649], [1.352, 7.004, 6.4], [7.817, 1.752, 6.163], [5.42, 7.312, 5.312], [9.778, 3.491, 6.447], [0.039, 9.006, 10.236], [3.579, 0.453, 5.956], [7.346, 5.8, 12.778], [2.006, 3.444, 6.337], [3.862, 8.733, 10.668], [9.753, 10.49, 5.805], [1.272, 7.04, 8.033], [3.246, 7.895, 11.921], [5.799, 8.831, 5.878], [4.649, 9.945, 11.42], [2.869, 7.014, 5.851], [6.441, 8.368, 12.663], [7.788, 0.97, 8.928], [6.238, 1.427, 8.717], [0.658, 9.84, 6.302], [8.118, 4.718, 10.363], [2.009, 0.063, 5.747], [0.855, 6.222, 10.424], [0.725, 9.852, 7.91], [8.257, 0.659, 10.433], [6.802, 0.485, 12.483], [3.978, 0.544, 7.534], [3.627, 3.347, 6.159], [0.698, 6.124, 12.009], [1.275, 0.802, 10.082], [5.976, 8.555, 7.471], [4.214, 4.76, 5.56], [7.401, 4.099, 7.67], [4.9, 6.045, 11.275], [8.762, 7.248, 11.064], [3.703, 1.881, 9.708], [8.417, 5.734, 11.624], [1.581, 5.75, 9.081], [8.345, 0.519, 12.04], [3.856, 3.778, 11.724], [1.181, 9.824, 9.452], [9.84, 5.269, 12.371], [4.566, 9.791, 5.396], [4.319, 6.324, 6.056], [1.542, 3.218, 10.934], [3.069, 5.225, 9.555], [6.6, 4.309, 21.156], [9.188, 2.556, 22.255], [3.937, 9.558, 22.247], [2.39, 4.244, 17.447], [9.19, 9.556, 22.252], [8.041, 0.809, 22.68], [5.191, 6.057, 20.672], [2.47, 6.058, 20.867], [1.354, 4.309, 21.158], [2.279, 8.111, 17.236], [4.056, 4.482, 18.648], [7.902, 3.51, 17.094], [9.187, 6.055, 22.254], [5.231, 4.312, 22.631], [6.252, 5.898, 16.62], [3.317, 4.873, 15.778], [10.481, 7.811, 22.621], [1.18, 7.771, 19.025], [3.297, 2.241, 17.603], [1.354, 7.809, 21.151], [0.403, 7.671, 12.52], [8.04, 4.309, 22.682], [1.083, 3.112, 16.47], [10.48, 4.304, 22.628], [8.066, 7.727, 15.794], [1.197, 6.119, 17.003], [10.129, 9.413, 18.59], [1.439, 1.145, 16.707], [3.307, 9.608, 18.102], [6.603, 7.804, 21.152], [5.777, 9.896, 16.641], [2.467, 2.561, 20.871], [5.916, 0.828, 19.056], [2.929, 0.61, 15.532], [2.948, 7.863, 15.367], [10.442, 2.551, 20.672], [5.046, 2.634, 18.515], [7.721, 6.055, 20.861], [6.245, 7.826, 19.02], [5.188, 2.567, 20.671], [6.604, 0.809, 21.153], [2.467, 9.56, 20.859], [4.377, 6.442, 15.545], [5.23, 0.81, 22.62], [7.679, 9.571, 16.206], [5.18, 9.524, 18.536], [8.041, 7.802, 22.68], [1.064, 4.404, 19.048], [7.716, 2.56, 20.866], [2.79, 7.812, 22.678], [6.08, 2.455, 16.772], [3.938, 2.56, 22.257], [4.924, 6.56, 13.694], [1.351, 0.808, 21.153], [9.168, 7.68, 18.582], [2.79, 0.807, 22.678], [9.115, 2.699, 18.255], [10.439, 9.56, 20.667], [5.231, 7.809, 22.624], [4.833, 1.136, 15.356], [5.47, 5.975, 18.539], [2.79, 4.312, 22.688], [3.939, 6.059, 22.257], [10.342, 6.1, 18.498], [5.19, 9.554, 20.664], [8.565, 10.24, 17.785], [0.694, 0.978, 18.811], [6.596, 4.192, 18.879], [10.446, 6.054, 20.674], [4.66, 2.405, 13.982], [10.481, 0.804, 22.626], [7.713, 9.556, 20.87], [2.445, 9.679, 13.552], [3.965, 2.444, 12.65], [9.107, 1.655, 12.945], [7.756, 6.445, 16.485], [0.111, 4.775, 14.898], [1.868, 5.309, 12.757], [2.306, 4.098, 11.861], [0.81, 9.523, 16.942], [10.263, 2.232, 19.112], [0.077, 1.042, 15.16], [4.115, 6.713, 12.375], [7.952, 0.56, 14.984], [2.901, 1.399, 12.185], [4.031, 7.029, 17.623], [8.836, 5.366, 17.06], [6.302, 6.877, 12.938]]}, "structure_after_r2SCAN": {"cell_angstrom": [10.5, 10.5, 28.0], "elements": "Si O Si O O Si Si O Si O O O O Si O Si O O O O Si O Si O O Si Si Si O O O O Si O O Si O O O Si O O O Si O Si O O O O O O O Si Si O O O O O O O Si Si Si O Si O O Si O O Hf Hf Hf Hf Hf O O O Hf Hf O Hf Hf O O O O O O Hf O O O O O O Hf Hf O Hf O O O O O O Hf O O O Hf O Hf O Hf Hf O O O O O Hf O Hf O O O O O Hf Hf O Hf Hf O O O O O O O O Sr Be O Be Sr O Be O Be O Be O O O O Be", "tags": "1111001010010000000001011110000101010010101000101011001100011111111100112221222221112211211212121111121211121212221211212212121212211221211121221111111111111111", "positions_angstrom": [[7.027, 4.774, 9.133], [4.618, 9.931, 13.982], [2.334, 1.798, 10.663], [9.001, 9.599, 12.363], [0.617, 8.298, 5.804], [5.634, 7.336, 8.484], [8.446, 1.452, 14.685], [6.863, 6.361, 8.934], [9.65, 8.397, 11.504], [8.092, 10.269, 7.88], [0.619, 5.64, 5.94], [4.879, 7.957, 9.728], [3.835, 1.949, 5.314], [0.667, 4.243, 6.77], [4.625, 6.351, 7.658], [8.202, 0.136, 6.286], [4.425, 3.103, 7.555], [7.179, 9.641, 5.474], [0.771, 4.534, 8.368], [8.822, 2.155, 8.514], [4.677, 1.736, 8.393], [5.599, 4.175, 9.672], [8.435, 2.931, 7.147], [2.515, 8.988, 9.616], [8.017, 2.903, 15.339], [4.36, 4.769, 10.527], [5.442, 9.551, 12.61], [1.352, 7.004, 6.4], [7.817, 1.752, 6.163], [5.42, 7.312, 5.312], [9.778, 3.491, 6.447], [-0.097, 9.0, 10.227], [3.579, 0.453, 5.956], [7.195, 5.662, 12.758], [2.006, 3.444, 6.337], [3.69, 8.551, 10.622], [9.753, 10.49, 5.805], [1.272, 7.04, 8.033], [2.99, 7.718, 11.822], [5.799, 8.831, 5.878], [4.344, 9.8, 11.41], [2.869, 7.014, 5.851], [6.069, 8.109, 12.645], [7.788, 0.97, 8.928], [6.238, 1.427, 8.717], [0.658, 9.84, 6.302], [8.109, 4.698, 10.358], [2.009, 0.063, 5.747], [0.696, 6.208, 10.379], [0.725, 9.852, 7.91], [8.181, 0.662, 10.45], [6.532, 0.207, 12.339], [3.978, 0.544, 7.534], [3.627, 3.347, 6.159], [0.652, 6.152, 11.974], [1.276, 0.699, 10.113], [5.976, 8.555, 7.471], [4.214, 4.76, 5.56], [7.401, 4.099, 7.67], [4.823, 6.001, 11.422], [8.626, 7.223, 11.11], [3.69, 1.852, 9.7], [8.324, 5.697, 11.648], [1.537, 5.765, 9.088], [8.081, 0.414, 12.035], [3.819, 3.718, 11.684], [1.107, 9.75, 9.45], [9.795, 5.293, 12.407], [4.566, 9.791, 5.396], [4.319, 6.324, 6.056], [1.494, 3.168, 10.856], [3.029, 5.282, 9.64], [5.75, 4.133, 21.108], [8.337, 2.38, 22.207], [3.087, 9.382, 22.2], [1.598, 4.105, 17.365], [8.339, 9.379, 22.204], [7.19, 0.633, 22.632], [4.341, 5.881, 20.624], [1.619, 5.882, 20.819], [0.503, 4.133, 21.111], [1.536, 7.922, 17.111], [3.259, 4.331, 18.592], [7.086, 3.363, 17.127], [8.336, 5.878, 22.206], [4.381, 4.135, 22.583], [5.533, 5.714, 16.63], [2.644, 4.699, 15.745], [9.631, 7.635, 22.573], [0.43, 7.6, 18.954], [2.427, 2.08, 17.71], [0.503, 7.633, 21.103], [0.301, 7.685, 12.493], [7.189, 4.133, 22.635], [0.385, 2.938, 16.353], [9.63, 4.128, 22.581], [7.392, 7.512, 15.769], [0.427, 5.96, 16.913], [9.419, 9.265, 18.507], [0.856, 0.973, 16.643], [2.539, 9.464, 17.979], [5.752, 7.628, 21.105], [5.104, 9.68, 16.625], [1.616, 2.385, 20.823], [5.091, 0.648, 19.014], [2.421, 0.602, 15.417], [2.3, 7.705, 15.268], [9.592, 2.375, 20.625], [4.206, 2.462, 18.504], [6.871, 5.879, 20.813], [5.447, 7.647, 18.998], [4.338, 2.391, 20.624], [5.754, 0.633, 21.105], [1.616, 9.383, 20.812], [3.718, 6.257, 15.487], [4.38, 0.634, 22.572], [6.981, 9.366, 16.116], [4.393, 9.339, 18.474], [7.19, 7.625, 22.632], [0.256, 4.244, 18.984], [6.866, 2.384, 20.818], [1.94, 7.636, 22.63], [5.296, 2.277, 16.792], [3.087, 2.384, 22.209], [4.499, 6.323, 13.734], [0.501, 0.632, 21.105], [8.421, 7.534, 18.548], [1.94, 0.631, 22.631], [8.307, 2.526, 18.244], [9.589, 9.384, 20.619], [4.381, 7.633, 22.576], [4.402, 0.978, 15.274], [4.668, 5.805, 18.509], [1.94, 4.136, 22.64], [3.088, 5.883, 22.209], [9.583, 5.961, 18.454], [4.339, 9.378, 20.616], [7.838, 10.041, 17.695], [-0.091, 0.794, 18.785], [5.789, 4.012, 18.865], [9.596, 5.878, 20.626], [4.549, 2.308, 13.963], [9.63, 0.628, 22.579], [6.863, 9.38, 20.823], [2.163, 9.581, 13.384], [3.896, 2.392, 12.622], [8.605, 1.584, 13.046], [7.02, 6.265, 16.488], [-0.872, 4.715, 14.927], [1.974, 5.4, 12.544], [2.268, 4.069, 11.743], [0.12, 9.362, 16.864], [9.475, 2.044, 19.062], [-0.691, 0.852, 15.299], [3.625, 6.434, 12.42], [7.18, 0.459, 14.973], [2.824, 1.377, 12.169], [3.289, 6.887, 17.56], [8.087, 5.196, 17.058], [5.861, 6.55, 12.708]]}, "run_times": ["melt and quench of 2 cells with the learned potential PET-MAD, 64 runs (160 atoms): 2,404 to 5,234 s each on 4 vCPUs (AMD EPYC, Intel Xeon).", "r²SCAN relaxation, 128 runs (160 atoms): 104 to 851 s each on 16 vCPUs (AMD EPYC, Intel Xeon).", "HSE06 single point, 4 runs (160 atoms): 372 to 573 s each on 16 vCPUs (AMD EPYC, Intel Xeon)."]}